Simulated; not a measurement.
{"formula": "KBaLaF6", "space_group": "P-6", "property": "band gap", "method": {"name": "HSE06, without phonons or spin–orbit coupling, but for the values that name the coupling", "program": "dft"}, "structure": {"cell": {"a": 6.638, "c": 3.854}, "sites": [["K", "1a", 0, 0, 0], ["Ba", "1c", "1/3", "2/3", 0], ["La", "1f", "2/3", "1/3", 0.5], ["F", "3j", 0.425, 0.1017, 0], ["F", "3k", 0.0527, 0.6886, 0.5]], "relaxed_in": "r²SCAN", "starting_structure": "a calculated one, made by putting other elements into a structure from the Materials Project or the Crystallography Open Database and relaxing it with the learned potential PET-OMat"}, "values": {"band_gap_eV": 9.09, "gap_type": "direct", "valence_top_at": "Γ", "conduction_bottom_at": "Γ", "least_direct_gap_eV": 9.09, "band_gap_with_spin_orbit_eV": 9.03}, "ground_state": {"method": "r²SCAN", "program": "dft", "energy_above_hull_meV_per_atom": 0, "band_gap_eV": 7.28, "magnetic_order": "none"}, "notes_on_the_results": {"notes": ["The gap with spin–orbit coupling is HSE06's, less the 0.06 eV that the coupling takes from the gap in r²SCAN on this structure.", "The remaining notes are on the crystal's structure and ground state.", "The crystal's relaxation began in space group P3 with 9 atoms in the primitive cell, and ended within 0.03 Å of the higher symmetry of space group P-6."], "on_the_method": {"known_error": "In our tests on 19 halides to which it gave over 6 eV, HSE06 was 2 eV narrower than the measured gap on average."}}, "run_times": {"this_property": ["HSE06 single point with band energies (9 atoms, 36 k-points, bands at 2 k-points): 11 s on 16 vCPUs (AMD EPYC).", "r²SCAN+SOC single point with band energies (9 atoms, 72 k-points, with a search for the band edges over many further k-points): 29 s on 16 vCPUs (Intel Xeon).", "Together these used 11 vCPU-minutes.", "Of these, the runs added for a study of the band edges with spin–orbit coupling (methods run: r²SCAN+SOC) used 7.7 vCPU-minutes.", "A calculation may also rest on runs that weren't added for it."]}}